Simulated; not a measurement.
{"series": "XPS lines: interstitial H beside site 222 in a stack of amorphous HfO₂ on amorphous SiO₂, and in stacks of the same bonding, by the share of Zr among Hf and Zr", "what_changes": "the share of Zr among Hf and Zr. The atom with the hole differs too, as each member says", "about": "These values are gathered from the members' own records, and the series may have further members that aren't given here. A pair of members is compared in the methods that have both. The methods disagree on it if two put it in opposite orders, each by more than any stated margin, and it's otherwise too close to tell if one is within that margin. Signs are counted likewise. A percentage is null where the mean size is within the margin. Agreement between methods doesn't show that they're right.", "quantities": [{"quantity": "the change that the defect makes in an atom's Hf 4f binding energy, in eV, with the defect in charge −1", "methods_and_checks": [{"for": ["0%: interstitial H, 0.5 Å into the amorphous SiO₂ from interface 1: Hf10, bonded to the added H, with bonds to five O and one H"], "about": "XPS binding energies by ΔSCF in VASP 6.6.1, with plane waves to 420 eV and PAW potentials, in the screened hybrid HSE06, the meta-GGA r²SCAN and the GGA PBEsol, each self-consistent. A binding energy is the total energy with one core electron taken from one atom, less the ground state's, with the atoms held. The valence electrons relax about the hole. The hole is spherical and has no spin, and the other core electrons are frozen, so there are no multiplets, spin–orbit splittings, satellites or widths. The structures were relaxed beforehand in our DFT code's HSE06. The runs have the one k-point (¼, ¼, ¼). The electron leaves the cell, and the hole's periodic images are removed by this study's own solution of Komsa and Pasquarello's model, with the layers' calculated optical permittivities. That leaves a lone hole at its nearest interface, with the thick layer on each side going on for ever, and with any layer of under 8.5 Å between them as it is. No layer has free carriers. The defect has the lowest form that a search found near its site, from starts that were built by rule or proposed by learned potentials. It's named as it was built, and its bonds show what it became. Only a few of the added and near atoms have a hole. Most near ones were picked for a bond to an added atom or for the largest change of their potential in our DFT code, so they aren't typical. Each charge has the spin that a search for lower electronic states found in our DFT code, and keeps it with the hole. Of the charges that stayed at the defect, those given are up to three that HSE06 has lowest as the Fermi level crosses the gap of amorphous HfO₂, with the one at its top, and the neutral one of a bare O vacancy. None under −4 was tried, and those over +4 only for some impurities and added protons. The defect's own images are removed by that model too, with static permittivities, and its cell is lined up with the clean stack at the far atoms. Each binding energy is calculated as a difference from the same line in a gas. A shift uses no measured value. The valence edge of amorphous HfO₂ is its bulk's, at the layer's middle in the clean stack, in each functional's own bands, and a crystal's includes spin–orbit coupling. Its distance from this cell's last filled level is our DFT code's, with r²SCAN's for PBEsol. A measurement from the Fermi level is higher by that level's height over the edge. Against measurements, this study's HSE06 values (r²SCAN's at metals) were off on average by 0.32 eV (28.4%) in 55 shifts of atoms at interfaces or defects (with the right sign in 50 of the 51 of 0.3 eV or more), 0.33 eV (12.1%) in 16 shifts between layers (with the right sign in 16 of the 16 of 0.3 eV or more) and 0.42 eV (42% of a typical shift of 1 eV) in 38 lines counted from another element's or from a metal's Fermi level. Our marks are 25% with nine right signs in ten for each of the first two groups, and 0.5 eV for the third. By those, the first misses. Without GeO₂'s values, whose miss led us to change Ge's PAW file, the first group was 0.29 eV (26.6%) off, and the first misses. 49 more measured values have no calculated one. A measured peak's assignment to a bonding is itself often inferred, and some were measured on another shell, as Ga's and Ge's 3d. As a test of the frozen core, HSE06's shifts between gas molecules were set against all-electron ΔSCF in PySCF: Hf 4f was, on average over 3 shifts, 0.29 eV (21%) too large. Each value is one atom's, in one small model, and atoms of one bonding differ by a few tenths of an eV in a glass. The core is frozen but for the hole."}, {"for": ["50%: interstitial H, 0.5 Å into the amorphous SiO₂ from interface 1: Hf10, bonded to the added H, with bonds to five O and one H"], "about": "XPS binding energies by ΔSCF in VASP 6.6.1, with plane waves to 420 eV and PAW potentials, in the screened hybrid HSE06, the meta-GGA r²SCAN and the GGA PBEsol, each self-consistent. A binding energy is the total energy with one core electron taken from one atom, less the ground state's, with the atoms held. The valence electrons relax about the hole. The hole is spherical and has no spin, and the other core electrons are frozen, so there are no multiplets, spin–orbit splittings, satellites or widths. The structures were relaxed beforehand in our DFT code's HSE06. The runs have the one k-point (¼, ¼, ¼). The electron leaves the cell, and the hole's periodic images are removed by this study's own solution of Komsa and Pasquarello's model, with the layers' calculated optical permittivities. That leaves a lone hole at its nearest interface, with the thick layer on each side going on for ever, and with any layer of under 8.5 Å between them as it is. No layer has free carriers. The defect has the lowest form that a search found near its site, from starts that were built by rule or proposed by learned potentials. It's named as it was built, and its bonds show what it became. Only a few of the added and near atoms have a hole. Most near ones were picked for a bond to an added atom or for the largest change of their potential in our DFT code, so they aren't typical. Each charge has the spin that a search for lower electronic states found in our DFT code, and keeps it with the hole. Of the charges that stayed at the defect, those given are up to three that HSE06 has lowest as the Fermi level crosses the gap of amorphous Hf₀.₅Zr₀.₅O₂, with the one at its top, and the neutral one of a bare O vacancy. None under −4 was tried, and those over +4 only for some impurities and added protons. The defect's own images are removed by that model too, with static permittivities, and its cell is lined up with the clean stack at the far atoms. Each binding energy is calculated as a difference from the same line in a gas. A shift uses no measured value. The valence edge of amorphous Hf₀.₅Zr₀.₅O₂ is its bulk's, at the layer's middle in the clean stack, in each functional's own bands, and a crystal's includes spin–orbit coupling. Its distance from this cell's last filled level is our DFT code's, with r²SCAN's for PBEsol. A measurement from the Fermi level is higher by that level's height over the edge. Against measurements, this study's HSE06 values (r²SCAN's at metals) were off on average by 0.32 eV (28.4%) in 55 shifts of atoms at interfaces or defects (with the right sign in 50 of the 51 of 0.3 eV or more), 0.33 eV (12.1%) in 16 shifts between layers (with the right sign in 16 of the 16 of 0.3 eV or more) and 0.42 eV (42% of a typical shift of 1 eV) in 38 lines counted from another element's or from a metal's Fermi level. Our marks are 25% with nine right signs in ten for each of the first two groups, and 0.5 eV for the third. By those, the first misses. Without GeO₂'s values, whose miss led us to change Ge's PAW file, the first group was 0.29 eV (26.6%) off, and the first misses. 49 more measured values have no calculated one. A measured peak's assignment to a bonding is itself often inferred, and some were measured on another shell, as Ga's and Ge's 3d. As a test of the frozen core, HSE06's shifts between gas molecules were set against all-electron ΔSCF in PySCF: Hf 4f was, on average over 3 shifts, 0.29 eV (21%) too large. Each value is one atom's, in one small model, and atoms of one bonding differ by a few tenths of an eV in a glass. The core is frozen but for the hole."}], "members": [{"member": "0%: interstitial H, 0.5 Å into the amorphous SiO₂ from interface 1: Hf10, bonded to the added H, with bonds to five O and one H", "note": "With the defect in charge −1, 9 bonds beyond the defect's own atoms have formed or broken, so the changes include a rearrangement of the stack.", "HSE06": -0.46, "r²SCAN": -0.41, "PBEsol": -0.37}, {"member": "50%: interstitial H, 0.5 Å into the amorphous SiO₂ from interface 1: Hf10, bonded to the added H, with bonds to five O and one H", "note": "With the defect in charge −1, 12 bonds beyond the defect's own atoms have formed or broken, so the changes include a rearrangement of the stack.", "HSE06": -0.34, "r²SCAN": -0.3, "PBEsol": -0.27}], "agreement": {"margin": 0.1, "all methods": {"on_each_member's_sign": {"agree": 2, "disagree": 0}, "on_each_pair's_order": {"agree": 0, "disagree": 0, "too_close_to_tell": 1}}, "r²SCAN against HSE06": {"on_each_member's_sign": {"agree": 2, "disagree": 0}, "on_each_pair's_order": {"agree": 1, "disagree": 0}, "mean_difference": 0.045, "mean_absolute_difference_as_percent_of_the_mean_size": 11.3, "mean_absolute_difference_in_changes_between_members_as_percent_of_their_mean_size": 8.3}, "PBEsol against HSE06": {"on_each_member's_sign": {"agree": 2, "disagree": 0}, "on_each_pair's_order": {"agree": 0, "disagree": 0, "too_close_to_tell": 1}, "mean_difference": 0.08, "mean_absolute_difference_as_percent_of_the_mean_size": 20.0, "mean_absolute_difference_in_changes_between_members_as_percent_of_their_mean_size": 16.7}}}, {"quantity": "the change that the defect makes in an atom's O 1s binding energy, in eV, with the defect in charge −1", "methods_and_checks": [{"for": ["0%: interstitial H, 0.5 Å into the amorphous SiO₂ from interface 1: O72, 2.6 Å from the defect's centre, with bonds to two Hf and one Si"], "about": "XPS binding energies by ΔSCF in VASP 6.6.1, with plane waves to 420 eV and PAW potentials, in the screened hybrid HSE06, the meta-GGA r²SCAN and the GGA PBEsol, each self-consistent. A binding energy is the total energy with one core electron taken from one atom, less the ground state's, with the atoms held. The valence electrons relax about the hole. The hole is spherical and has no spin, and the other core electrons are frozen, so there are no multiplets, spin–orbit splittings, satellites or widths. The structures were relaxed beforehand in our DFT code's HSE06. The runs have the one k-point (¼, ¼, ¼). The electron leaves the cell, and the hole's periodic images are removed by this study's own solution of Komsa and Pasquarello's model, with the layers' calculated optical permittivities. That leaves a lone hole at its nearest interface, with the thick layer on each side going on for ever, and with any layer of under 8.5 Å between them as it is. No layer has free carriers. The defect has the lowest form that a search found near its site, from starts that were built by rule or proposed by learned potentials. It's named as it was built, and its bonds show what it became. Only a few of the added and near atoms have a hole. Most near ones were picked for a bond to an added atom or for the largest change of their potential in our DFT code, so they aren't typical. Each charge has the spin that a search for lower electronic states found in our DFT code, and keeps it with the hole. Of the charges that stayed at the defect, those given are up to three that HSE06 has lowest as the Fermi level crosses the gap of amorphous HfO₂, with the one at its top, and the neutral one of a bare O vacancy. None under −4 was tried, and those over +4 only for some impurities and added protons. The defect's own images are removed by that model too, with static permittivities, and its cell is lined up with the clean stack at the far atoms. Each binding energy is calculated as a difference from the same line in a gas, and put on an absolute scale by the measured O 1s at 539.9 eV in H₂O (as given in Huang, J. Chem. Theory Comput., 20, 7990, 2024). A shift uses no measured value. The valence edge of amorphous HfO₂ is its bulk's, at the layer's middle in the clean stack, in each functional's own bands, and a crystal's includes spin–orbit coupling. Its distance from this cell's last filled level is our DFT code's, with r²SCAN's for PBEsol. A measurement from the Fermi level is higher by that level's height over the edge. Against measurements, this study's HSE06 values (r²SCAN's at metals) were off on average by 0.32 eV (28.4%) in 55 shifts of atoms at interfaces or defects (with the right sign in 50 of the 51 of 0.3 eV or more), 0.33 eV (12.1%) in 16 shifts between layers (with the right sign in 16 of the 16 of 0.3 eV or more) and 0.42 eV (42% of a typical shift of 1 eV) in 38 lines counted from another element's or from a metal's Fermi level. Our marks are 25% with nine right signs in ten for each of the first two groups, and 0.5 eV for the third. By those, the first misses. Without GeO₂'s values, whose miss led us to change Ge's PAW file, the first group was 0.29 eV (26.6%) off, and the first misses. 49 more measured values have no calculated one. A measured peak's assignment to a bonding is itself often inferred, and some were measured on another shell, as Ga's and Ge's 3d. Of the shifts in the first two groups, O's 12 were 0.50 eV (32.1%) off. As a test of the frozen core, HSE06's shifts between gas molecules were set against all-electron ΔSCF in PySCF: O 1s was, on average over 15 shifts, 0.02 eV (1%) off. Each value is one atom's, in one small model, and atoms of one bonding differ by a few tenths of an eV in a glass. The core is frozen but for the hole."}, {"for": ["100%: interstitial H, 0.4 Å into the amorphous SiO₂ from interface 1: O83, 3.8 Å from the defect's centre, with bonds to two Si and one Zr", "100%: interstitial H, 0.4 Å into the amorphous SiO₂ from interface 1: O91, 2.6 Å from the defect's centre, with bonds to three Zr"], "about": "XPS binding energies by ΔSCF in VASP 6.6.1, with plane waves to 420 eV and PAW potentials, in the screened hybrid HSE06, the meta-GGA r²SCAN and the GGA PBEsol, each self-consistent. A binding energy is the total energy with one core electron taken from one atom, less the ground state's, with the atoms held. The valence electrons relax about the hole. The hole is spherical and has no spin, and the other core electrons are frozen, so there are no multiplets, spin–orbit splittings, satellites or widths. The structures were relaxed beforehand in our DFT code's HSE06. The runs have the one k-point (¼, ¼, ¼). The electron leaves the cell, and the hole's periodic images are removed by this study's own solution of Komsa and Pasquarello's model, with the layers' calculated optical permittivities. That leaves a lone hole at its nearest interface, with the thick layer on each side going on for ever, and with any layer of under 8.5 Å between them as it is. No layer has free carriers. The defect has the lowest form that a search found near its site, from starts that were built by rule or proposed by learned potentials. It's named as it was built, and its bonds show what it became. Only a few of the added and near atoms have a hole. Most near ones were picked for a bond to an added atom or for the largest change of their potential in our DFT code, so they aren't typical. Each charge has the spin that a search for lower electronic states found in our DFT code, and keeps it with the hole. Of the charges that stayed at the defect, those given are up to three that HSE06 has lowest as the Fermi level crosses the gap of amorphous ZrO₂, with the one at its top, and the neutral one of a bare O vacancy. None under −4 was tried, and those over +4 only for some impurities and added protons. The defect's own images are removed by that model too, with static permittivities, and its cell is lined up with the clean stack at the far atoms. Each binding energy is calculated as a difference from the same line in a gas, and put on an absolute scale by the measured O 1s at 539.9 eV in H₂O (as given in Huang, J. Chem. Theory Comput., 20, 7990, 2024). A shift uses no measured value. The valence edge of amorphous ZrO₂ is its bulk's, at the layer's middle in the clean stack, in each functional's own bands, and a crystal's includes spin–orbit coupling. Its distance from this cell's last filled level is our DFT code's, with r²SCAN's for PBEsol. A measurement from the Fermi level is higher by that level's height over the edge. Against measurements, this study's HSE06 values (r²SCAN's at metals) were off on average by 0.32 eV (28.4%) in 55 shifts of atoms at interfaces or defects (with the right sign in 50 of the 51 of 0.3 eV or more), 0.33 eV (12.1%) in 16 shifts between layers (with the right sign in 16 of the 16 of 0.3 eV or more) and 0.42 eV (42% of a typical shift of 1 eV) in 38 lines counted from another element's or from a metal's Fermi level. Our marks are 25% with nine right signs in ten for each of the first two groups, and 0.5 eV for the third. By those, the first misses. Without GeO₂'s values, whose miss led us to change Ge's PAW file, the first group was 0.29 eV (26.6%) off, and the first misses. 49 more measured values have no calculated one. A measured peak's assignment to a bonding is itself often inferred, and some were measured on another shell, as Ga's and Ge's 3d. Of the shifts in the first two groups, O's 12 were 0.50 eV (32.1%) off. As a test of the frozen core, HSE06's shifts between gas molecules were set against all-electron ΔSCF in PySCF: O 1s was, on average over 15 shifts, 0.02 eV (1%) off. Each value is one atom's, in one small model, and atoms of one bonding differ by a few tenths of an eV in a glass. The core is frozen but for the hole."}, {"for": ["50%: interstitial H, 0.5 Å into the amorphous SiO₂ from interface 1: O72, 2.6 Å from the defect's centre, with bonds to two Hf and one Si"], "about": "XPS binding energies by ΔSCF in VASP 6.6.1, with plane waves to 420 eV and PAW potentials, in the screened hybrid HSE06, the meta-GGA r²SCAN and the GGA PBEsol, each self-consistent. A binding energy is the total energy with one core electron taken from one atom, less the ground state's, with the atoms held. The valence electrons relax about the hole. The hole is spherical and has no spin, and the other core electrons are frozen, so there are no multiplets, spin–orbit splittings, satellites or widths. The structures were relaxed beforehand in our DFT code's HSE06. The runs have the one k-point (¼, ¼, ¼). The electron leaves the cell, and the hole's periodic images are removed by this study's own solution of Komsa and Pasquarello's model, with the layers' calculated optical permittivities. That leaves a lone hole at its nearest interface, with the thick layer on each side going on for ever, and with any layer of under 8.5 Å between them as it is. No layer has free carriers. The defect has the lowest form that a search found near its site, from starts that were built by rule or proposed by learned potentials. It's named as it was built, and its bonds show what it became. Only a few of the added and near atoms have a hole. Most near ones were picked for a bond to an added atom or for the largest change of their potential in our DFT code, so they aren't typical. Each charge has the spin that a search for lower electronic states found in our DFT code, and keeps it with the hole. Of the charges that stayed at the defect, those given are up to three that HSE06 has lowest as the Fermi level crosses the gap of amorphous Hf₀.₅Zr₀.₅O₂, with the one at its top, and the neutral one of a bare O vacancy. None under −4 was tried, and those over +4 only for some impurities and added protons. The defect's own images are removed by that model too, with static permittivities, and its cell is lined up with the clean stack at the far atoms. Each binding energy is calculated as a difference from the same line in a gas, and put on an absolute scale by the measured O 1s at 539.9 eV in H₂O (as given in Huang, J. Chem. Theory Comput., 20, 7990, 2024). A shift uses no measured value. The valence edge of amorphous Hf₀.₅Zr₀.₅O₂ is its bulk's, at the layer's middle in the clean stack, in each functional's own bands, and a crystal's includes spin–orbit coupling. Its distance from this cell's last filled level is our DFT code's, with r²SCAN's for PBEsol. A measurement from the Fermi level is higher by that level's height over the edge. Against measurements, this study's HSE06 values (r²SCAN's at metals) were off on average by 0.32 eV (28.4%) in 55 shifts of atoms at interfaces or defects (with the right sign in 50 of the 51 of 0.3 eV or more), 0.33 eV (12.1%) in 16 shifts between layers (with the right sign in 16 of the 16 of 0.3 eV or more) and 0.42 eV (42% of a typical shift of 1 eV) in 38 lines counted from another element's or from a metal's Fermi level. Our marks are 25% with nine right signs in ten for each of the first two groups, and 0.5 eV for the third. By those, the first misses. Without GeO₂'s values, whose miss led us to change Ge's PAW file, the first group was 0.29 eV (26.6%) off, and the first misses. 49 more measured values have no calculated one. A measured peak's assignment to a bonding is itself often inferred, and some were measured on another shell, as Ga's and Ge's 3d. Of the shifts in the first two groups, O's 12 were 0.50 eV (32.1%) off. As a test of the frozen core, HSE06's shifts between gas molecules were set against all-electron ΔSCF in PySCF: O 1s was, on average over 15 shifts, 0.02 eV (1%) off. Each value is one atom's, in one small model, and atoms of one bonding differ by a few tenths of an eV in a glass. The core is frozen but for the hole."}], "members": [{"member": "0%: interstitial H, 0.5 Å into the amorphous SiO₂ from interface 1: O72, 2.6 Å from the defect's centre, with bonds to two Hf and one Si", "note": "With the defect in charge −1, 9 bonds beyond the defect's own atoms have formed or broken, so the changes include a rearrangement of the stack.", "HSE06": 0.58, "r²SCAN": 0.55, "PBEsol": 0.54}, {"member": "100%: interstitial H, 0.4 Å into the amorphous SiO₂ from interface 1: O83, 3.8 Å from the defect's centre, with bonds to two Si and one Zr", "note": "With the defect in charge −1, 9 bonds beyond the defect's own atoms have formed or broken, so the changes include a rearrangement of the stack.", "HSE06": -0.74, "r²SCAN": -0.71, "PBEsol": -0.67}, {"member": "100%: interstitial H, 0.4 Å into the amorphous SiO₂ from interface 1: O91, 2.6 Å from the defect's centre, with bonds to three Zr", "note": "With the defect in charge −1, 9 bonds beyond the defect's own atoms have formed or broken, so the changes include a rearrangement of the stack.", "HSE06": -0.1, "r²SCAN": -0.08, "PBEsol": -0.06}, {"member": "50%: interstitial H, 0.5 Å into the amorphous SiO₂ from interface 1: O72, 2.6 Å from the defect's centre, with bonds to two Hf and one Si", "note": "With the defect in charge −1, 12 bonds beyond the defect's own atoms have formed or broken, so the changes include a rearrangement of the stack.", "HSE06": 0.65, "r²SCAN": 0.61, "PBEsol": 0.6}], "agreement": {"margin": 0.1, "all methods": {"on_each_member's_sign": {"agree": 3, "disagree": 0, "too_close_to_tell": 1}, "on_each_pair's_order": {"agree": 5, "disagree": 0, "too_close_to_tell": 1}}, "r²SCAN against HSE06": {"on_each_member's_sign": {"agree": 3, "disagree": 0, "too_close_to_tell": 1}, "on_each_pair's_order": {"agree": 5, "disagree": 0, "too_close_to_tell": 1}, "mean_difference": -0.005, "mean_absolute_difference_as_percent_of_the_mean_size": 5.8, "mean_absolute_difference_in_changes_between_members_as_percent_of_their_mean_size": 5.4}, "PBEsol against HSE06": {"on_each_member's_sign": {"agree": 3, "disagree": 0, "too_close_to_tell": 1}, "on_each_pair's_order": {"agree": 5, "disagree": 0, "too_close_to_tell": 1}, "mean_difference": 0.005, "mean_absolute_difference_as_percent_of_the_mean_size": 9.7, "mean_absolute_difference_in_changes_between_members_as_percent_of_their_mean_size": 9.1}}}, {"quantity": "the change that the defect makes in an atom's Si 2p binding energy, in eV, with the defect in charge −1", "methods_and_checks": [{"for": ["0%: interstitial H, 0.5 Å into the amorphous SiO₂ from interface 1: Si126, 3.3 Å from the defect's centre, with bonds to four O"], "about": "XPS binding energies by ΔSCF in VASP 6.6.1, with plane waves to 420 eV and PAW potentials, in the screened hybrid HSE06, the meta-GGA r²SCAN and the GGA PBEsol, each self-consistent. A binding energy is the total energy with one core electron taken from one atom, less the ground state's, with the atoms held. The valence electrons relax about the hole. The hole is spherical and has no spin, and the other core electrons are frozen, so there are no multiplets, spin–orbit splittings, satellites or widths. The structures were relaxed beforehand in our DFT code's HSE06. The runs have the one k-point (¼, ¼, ¼). The electron leaves the cell, and the hole's periodic images are removed by this study's own solution of Komsa and Pasquarello's model, with the layers' calculated optical permittivities. That leaves a lone hole at its nearest interface, with the thick layer on each side going on for ever, and with any layer of under 8.5 Å between them as it is. No layer has free carriers. The defect has the lowest form that a search found near its site, from starts that were built by rule or proposed by learned potentials. It's named as it was built, and its bonds show what it became. Only a few of the added and near atoms have a hole. Most near ones were picked for a bond to an added atom or for the largest change of their potential in our DFT code, so they aren't typical. Each charge has the spin that a search for lower electronic states found in our DFT code, and keeps it with the hole. Of the charges that stayed at the defect, those given are up to three that HSE06 has lowest as the Fermi level crosses the gap of amorphous HfO₂, with the one at its top, and the neutral one of a bare O vacancy. None under −4 was tried, and those over +4 only for some impurities and added protons. The defect's own images are removed by that model too, with static permittivities, and its cell is lined up with the clean stack at the far atoms. Each binding energy is calculated as a difference from the same line in a gas, and put on an absolute scale by the measured Si 2p at 107.3 eV in SiH₄ (as given in Ozaki, arXiv:1607.05544, 2016). A shift uses no measured value. The valence edge of amorphous HfO₂ is its bulk's, at the layer's middle in the clean stack, in each functional's own bands, and a crystal's includes spin–orbit coupling. Its distance from this cell's last filled level is our DFT code's, with r²SCAN's for PBEsol. A measurement from the Fermi level is higher by that level's height over the edge. Against measurements, this study's HSE06 values (r²SCAN's at metals) were off on average by 0.32 eV (28.4%) in 55 shifts of atoms at interfaces or defects (with the right sign in 50 of the 51 of 0.3 eV or more), 0.33 eV (12.1%) in 16 shifts between layers (with the right sign in 16 of the 16 of 0.3 eV or more) and 0.42 eV (42% of a typical shift of 1 eV) in 38 lines counted from another element's or from a metal's Fermi level. Our marks are 25% with nine right signs in ten for each of the first two groups, and 0.5 eV for the third. By those, the first misses. Without GeO₂'s values, whose miss led us to change Ge's PAW file, the first group was 0.29 eV (26.6%) off, and the first misses. 49 more measured values have no calculated one. A measured peak's assignment to a bonding is itself often inferred, and some were measured on another shell, as Ga's and Ge's 3d. Of the shifts in the first two groups, Si's 36 were 0.20 eV (10.8%) off. As a test of the frozen core, HSE06's shifts between gas molecules were set against all-electron ΔSCF in PySCF: Si 2p was, on average over 5 shifts, 0.26 eV (12%) too large. Each value is one atom's, in one small model, and atoms of one bonding differ by a few tenths of an eV in a glass. The core is frozen but for the hole."}, {"for": ["50%: interstitial H, 0.5 Å into the amorphous SiO₂ from interface 1: Si126, 3.3 Å from the defect's centre, with bonds to four O"], "about": "XPS binding energies by ΔSCF in VASP 6.6.1, with plane waves to 420 eV and PAW potentials, in the screened hybrid HSE06, the meta-GGA r²SCAN and the GGA PBEsol, each self-consistent. A binding energy is the total energy with one core electron taken from one atom, less the ground state's, with the atoms held. The valence electrons relax about the hole. The hole is spherical and has no spin, and the other core electrons are frozen, so there are no multiplets, spin–orbit splittings, satellites or widths. The structures were relaxed beforehand in our DFT code's HSE06. The runs have the one k-point (¼, ¼, ¼). The electron leaves the cell, and the hole's periodic images are removed by this study's own solution of Komsa and Pasquarello's model, with the layers' calculated optical permittivities. That leaves a lone hole at its nearest interface, with the thick layer on each side going on for ever, and with any layer of under 8.5 Å between them as it is. No layer has free carriers. The defect has the lowest form that a search found near its site, from starts that were built by rule or proposed by learned potentials. It's named as it was built, and its bonds show what it became. Only a few of the added and near atoms have a hole. Most near ones were picked for a bond to an added atom or for the largest change of their potential in our DFT code, so they aren't typical. Each charge has the spin that a search for lower electronic states found in our DFT code, and keeps it with the hole. Of the charges that stayed at the defect, those given are up to three that HSE06 has lowest as the Fermi level crosses the gap of amorphous Hf₀.₅Zr₀.₅O₂, with the one at its top, and the neutral one of a bare O vacancy. None under −4 was tried, and those over +4 only for some impurities and added protons. The defect's own images are removed by that model too, with static permittivities, and its cell is lined up with the clean stack at the far atoms. Each binding energy is calculated as a difference from the same line in a gas, and put on an absolute scale by the measured Si 2p at 107.3 eV in SiH₄ (as given in Ozaki, arXiv:1607.05544, 2016). A shift uses no measured value. The valence edge of amorphous Hf₀.₅Zr₀.₅O₂ is its bulk's, at the layer's middle in the clean stack, in each functional's own bands, and a crystal's includes spin–orbit coupling. Its distance from this cell's last filled level is our DFT code's, with r²SCAN's for PBEsol. A measurement from the Fermi level is higher by that level's height over the edge. Against measurements, this study's HSE06 values (r²SCAN's at metals) were off on average by 0.32 eV (28.4%) in 55 shifts of atoms at interfaces or defects (with the right sign in 50 of the 51 of 0.3 eV or more), 0.33 eV (12.1%) in 16 shifts between layers (with the right sign in 16 of the 16 of 0.3 eV or more) and 0.42 eV (42% of a typical shift of 1 eV) in 38 lines counted from another element's or from a metal's Fermi level. Our marks are 25% with nine right signs in ten for each of the first two groups, and 0.5 eV for the third. By those, the first misses. Without GeO₂'s values, whose miss led us to change Ge's PAW file, the first group was 0.29 eV (26.6%) off, and the first misses. 49 more measured values have no calculated one. A measured peak's assignment to a bonding is itself often inferred, and some were measured on another shell, as Ga's and Ge's 3d. Of the shifts in the first two groups, Si's 36 were 0.20 eV (10.8%) off. As a test of the frozen core, HSE06's shifts between gas molecules were set against all-electron ΔSCF in PySCF: Si 2p was, on average over 5 shifts, 0.26 eV (12%) too large. Each value is one atom's, in one small model, and atoms of one bonding differ by a few tenths of an eV in a glass. The core is frozen but for the hole."}], "members": [{"member": "0%: interstitial H, 0.5 Å into the amorphous SiO₂ from interface 1: Si126, 3.3 Å from the defect's centre, with bonds to four O", "note": "With the defect in charge −1, 9 bonds beyond the defect's own atoms have formed or broken, so the changes include a rearrangement of the stack.", "HSE06": 0.27, "r²SCAN": 0.25, "PBEsol": 0.25}, {"member": "50%: interstitial H, 0.5 Å into the amorphous SiO₂ from interface 1: Si126, 3.3 Å from the defect's centre, with bonds to four O", "note": "With the defect in charge −1, 12 bonds beyond the defect's own atoms have formed or broken, so the changes include a rearrangement of the stack.", "HSE06": 0.4, "r²SCAN": 0.38, "PBEsol": 0.36}], "agreement": {"margin": 0.1, "all methods": {"on_each_member's_sign": {"agree": 2, "disagree": 0}, "on_each_pair's_order": {"agree": 1, "disagree": 0}}, "r²SCAN against HSE06": {"on_each_member's_sign": {"agree": 2, "disagree": 0}, "on_each_pair's_order": {"agree": 1, "disagree": 0}, "mean_difference": -0.02, "mean_absolute_difference_as_percent_of_the_mean_size": 6.0, "mean_absolute_difference_in_changes_between_members_as_percent_of_their_mean_size": 0.0}, "PBEsol against HSE06": {"on_each_member's_sign": {"agree": 2, "disagree": 0}, "on_each_pair's_order": {"agree": 1, "disagree": 0}, "mean_difference": -0.03, "mean_absolute_difference_as_percent_of_the_mean_size": 9.0, "mean_absolute_difference_in_changes_between_members_as_percent_of_their_mean_size": 15.4}}}, {"quantity": "the change that the defect makes in an atom's Hf 4f binding energy, in eV, with the defect in charge +1", "methods_and_checks": [{"for": ["0%: interstitial H, 1.7 Å into the amorphous SiO₂ from interface 1: Hf10, 4.6 Å from the defect's centre, with bonds to six O"], "about": "XPS binding energies by ΔSCF in VASP 6.6.1, with plane waves to 420 eV and PAW potentials, in the screened hybrid HSE06, the meta-GGA r²SCAN and the GGA PBEsol, each self-consistent. A binding energy is the total energy with one core electron taken from one atom, less the ground state's, with the atoms held. The valence electrons relax about the hole. The hole is spherical and has no spin, and the other core electrons are frozen, so there are no multiplets, spin–orbit splittings, satellites or widths. The structures were relaxed beforehand in our DFT code's HSE06. The runs have the one k-point (¼, ¼, ¼). The electron leaves the cell, and the hole's periodic images are removed by this study's own solution of Komsa and Pasquarello's model, with the layers' calculated optical permittivities. That leaves a lone hole at its nearest interface, with the thick layer on each side going on for ever, and with any layer of under 8.5 Å between them as it is. No layer has free carriers. The defect has the lowest form that a search found near its site, from starts that were built by rule or proposed by learned potentials. It's named as it was built, and its bonds show what it became. Only a few of the added and near atoms have a hole. Most near ones were picked for a bond to an added atom or for the largest change of their potential in our DFT code, so they aren't typical. Each charge has the spin that a search for lower electronic states found in our DFT code, and keeps it with the hole. Of the charges that stayed at the defect, those given are up to three that HSE06 has lowest as the Fermi level crosses the gap of amorphous HfO₂, with the one at its top, and the neutral one of a bare O vacancy. None under −4 was tried, and those over +4 only for some impurities and added protons. The defect's own images are removed by that model too, with static permittivities, and its cell is lined up with the clean stack at the far atoms. Each binding energy is calculated as a difference from the same line in a gas. A shift uses no measured value. The valence edge of amorphous HfO₂ is its bulk's, at the layer's middle in the clean stack, in each functional's own bands, and a crystal's includes spin–orbit coupling. Its distance from this cell's last filled level is our DFT code's, with r²SCAN's for PBEsol. A measurement from the Fermi level is higher by that level's height over the edge. Against measurements, this study's HSE06 values (r²SCAN's at metals) were off on average by 0.32 eV (28.4%) in 55 shifts of atoms at interfaces or defects (with the right sign in 50 of the 51 of 0.3 eV or more), 0.33 eV (12.1%) in 16 shifts between layers (with the right sign in 16 of the 16 of 0.3 eV or more) and 0.42 eV (42% of a typical shift of 1 eV) in 38 lines counted from another element's or from a metal's Fermi level. Our marks are 25% with nine right signs in ten for each of the first two groups, and 0.5 eV for the third. By those, the first misses. Without GeO₂'s values, whose miss led us to change Ge's PAW file, the first group was 0.29 eV (26.6%) off, and the first misses. 49 more measured values have no calculated one. A measured peak's assignment to a bonding is itself often inferred, and some were measured on another shell, as Ga's and Ge's 3d. As a test of the frozen core, HSE06's shifts between gas molecules were set against all-electron ΔSCF in PySCF: Hf 4f was, on average over 3 shifts, 0.29 eV (21%) too large. Each value is one atom's, in one small model, and atoms of one bonding differ by a few tenths of an eV in a glass. The core is frozen but for the hole."}, {"for": ["50%: interstitial H, 1.7 Å into the amorphous SiO₂ from interface 1: Hf10, 4.6 Å from the defect's centre, with bonds to six O"], "about": "XPS binding energies by ΔSCF in VASP 6.6.1, with plane waves to 420 eV and PAW potentials, in the screened hybrid HSE06, the meta-GGA r²SCAN and the GGA PBEsol, each self-consistent. A binding energy is the total energy with one core electron taken from one atom, less the ground state's, with the atoms held. The valence electrons relax about the hole. The hole is spherical and has no spin, and the other core electrons are frozen, so there are no multiplets, spin–orbit splittings, satellites or widths. The structures were relaxed beforehand in our DFT code's HSE06. The runs have the one k-point (¼, ¼, ¼). The electron leaves the cell, and the hole's periodic images are removed by this study's own solution of Komsa and Pasquarello's model, with the layers' calculated optical permittivities. That leaves a lone hole at its nearest interface, with the thick layer on each side going on for ever, and with any layer of under 8.5 Å between them as it is. No layer has free carriers. The defect has the lowest form that a search found near its site, from starts that were built by rule or proposed by learned potentials. It's named as it was built, and its bonds show what it became. Only a few of the added and near atoms have a hole. Most near ones were picked for a bond to an added atom or for the largest change of their potential in our DFT code, so they aren't typical. Each charge has the spin that a search for lower electronic states found in our DFT code, and keeps it with the hole. Of the charges that stayed at the defect, those given are up to three that HSE06 has lowest as the Fermi level crosses the gap of amorphous Hf₀.₅Zr₀.₅O₂, with the one at its top, and the neutral one of a bare O vacancy. None under −4 was tried, and those over +4 only for some impurities and added protons. The defect's own images are removed by that model too, with static permittivities, and its cell is lined up with the clean stack at the far atoms. Each binding energy is calculated as a difference from the same line in a gas. A shift uses no measured value. The valence edge of amorphous Hf₀.₅Zr₀.₅O₂ is its bulk's, at the layer's middle in the clean stack, in each functional's own bands, and a crystal's includes spin–orbit coupling. Its distance from this cell's last filled level is our DFT code's, with r²SCAN's for PBEsol. A measurement from the Fermi level is higher by that level's height over the edge. Against measurements, this study's HSE06 values (r²SCAN's at metals) were off on average by 0.32 eV (28.4%) in 55 shifts of atoms at interfaces or defects (with the right sign in 50 of the 51 of 0.3 eV or more), 0.33 eV (12.1%) in 16 shifts between layers (with the right sign in 16 of the 16 of 0.3 eV or more) and 0.42 eV (42% of a typical shift of 1 eV) in 38 lines counted from another element's or from a metal's Fermi level. Our marks are 25% with nine right signs in ten for each of the first two groups, and 0.5 eV for the third. By those, the first misses. Without GeO₂'s values, whose miss led us to change Ge's PAW file, the first group was 0.29 eV (26.6%) off, and the first misses. 49 more measured values have no calculated one. A measured peak's assignment to a bonding is itself often inferred, and some were measured on another shell, as Ga's and Ge's 3d. As a test of the frozen core, HSE06's shifts between gas molecules were set against all-electron ΔSCF in PySCF: Hf 4f was, on average over 3 shifts, 0.29 eV (21%) too large. Each value is one atom's, in one small model, and atoms of one bonding differ by a few tenths of an eV in a glass. The core is frozen but for the hole."}], "members": [{"member": "0%: interstitial H, 1.7 Å into the amorphous SiO₂ from interface 1: Hf10, 4.6 Å from the defect's centre, with bonds to six O", "HSE06": 0.32, "r²SCAN": 0.31, "PBEsol": 0.29}, {"member": "50%: interstitial H, 1.7 Å into the amorphous SiO₂ from interface 1: Hf10, 4.6 Å from the defect's centre, with bonds to six O", "HSE06": 0.32, "r²SCAN": 0.3, "PBEsol": 0.28}], "agreement": {"margin": 0.1, "all methods": {"on_each_member's_sign": {"agree": 2, "disagree": 0}, "on_each_pair's_order": {"agree": 0, "disagree": 0, "too_close_to_tell": 1}}, "r²SCAN against HSE06": {"on_each_member's_sign": {"agree": 2, "disagree": 0}, "on_each_pair's_order": {"agree": 0, "disagree": 0, "too_close_to_tell": 1}, "mean_difference": -0.015, "mean_absolute_difference_as_percent_of_the_mean_size": 4.7, "mean_absolute_difference_in_changes_between_members_as_percent_of_their_mean_size": null}, "PBEsol against HSE06": {"on_each_member's_sign": {"agree": 2, "disagree": 0}, "on_each_pair's_order": {"agree": 0, "disagree": 0, "too_close_to_tell": 1}, "mean_difference": -0.035, "mean_absolute_difference_as_percent_of_the_mean_size": 10.9, "mean_absolute_difference_in_changes_between_members_as_percent_of_their_mean_size": null}}}, {"quantity": "the change that the defect makes in an atom's O 1s binding energy, in eV, with the defect in charge +1", "methods_and_checks": [{"for": ["0%: interstitial H, 1.7 Å into the amorphous SiO₂ from interface 1: O72, bonded to the added H, with bonds to one H, one Hf and one Si"], "about": "XPS binding energies by ΔSCF in VASP 6.6.1, with plane waves to 420 eV and PAW potentials, in the screened hybrid HSE06, the meta-GGA r²SCAN and the GGA PBEsol, each self-consistent. A binding energy is the total energy with one core electron taken from one atom, less the ground state's, with the atoms held. The valence electrons relax about the hole. The hole is spherical and has no spin, and the other core electrons are frozen, so there are no multiplets, spin–orbit splittings, satellites or widths. The structures were relaxed beforehand in our DFT code's HSE06. The runs have the one k-point (¼, ¼, ¼). The electron leaves the cell, and the hole's periodic images are removed by this study's own solution of Komsa and Pasquarello's model, with the layers' calculated optical permittivities. That leaves a lone hole at its nearest interface, with the thick layer on each side going on for ever, and with any layer of under 8.5 Å between them as it is. No layer has free carriers. The defect has the lowest form that a search found near its site, from starts that were built by rule or proposed by learned potentials. It's named as it was built, and its bonds show what it became. Only a few of the added and near atoms have a hole. Most near ones were picked for a bond to an added atom or for the largest change of their potential in our DFT code, so they aren't typical. Each charge has the spin that a search for lower electronic states found in our DFT code, and keeps it with the hole. Of the charges that stayed at the defect, those given are up to three that HSE06 has lowest as the Fermi level crosses the gap of amorphous HfO₂, with the one at its top, and the neutral one of a bare O vacancy. None under −4 was tried, and those over +4 only for some impurities and added protons. The defect's own images are removed by that model too, with static permittivities, and its cell is lined up with the clean stack at the far atoms. Each binding energy is calculated as a difference from the same line in a gas, and put on an absolute scale by the measured O 1s at 539.9 eV in H₂O (as given in Huang, J. Chem. Theory Comput., 20, 7990, 2024). A shift uses no measured value. The valence edge of amorphous HfO₂ is its bulk's, at the layer's middle in the clean stack, in each functional's own bands, and a crystal's includes spin–orbit coupling. Its distance from this cell's last filled level is our DFT code's, with r²SCAN's for PBEsol. A measurement from the Fermi level is higher by that level's height over the edge. Against measurements, this study's HSE06 values (r²SCAN's at metals) were off on average by 0.32 eV (28.4%) in 55 shifts of atoms at interfaces or defects (with the right sign in 50 of the 51 of 0.3 eV or more), 0.33 eV (12.1%) in 16 shifts between layers (with the right sign in 16 of the 16 of 0.3 eV or more) and 0.42 eV (42% of a typical shift of 1 eV) in 38 lines counted from another element's or from a metal's Fermi level. Our marks are 25% with nine right signs in ten for each of the first two groups, and 0.5 eV for the third. By those, the first misses. Without GeO₂'s values, whose miss led us to change Ge's PAW file, the first group was 0.29 eV (26.6%) off, and the first misses. 49 more measured values have no calculated one. A measured peak's assignment to a bonding is itself often inferred, and some were measured on another shell, as Ga's and Ge's 3d. Of the shifts in the first two groups, O's 12 were 0.50 eV (32.1%) off. As a test of the frozen core, HSE06's shifts between gas molecules were set against all-electron ΔSCF in PySCF: O 1s was, on average over 15 shifts, 0.02 eV (1%) off. Each value is one atom's, in one small model, and atoms of one bonding differ by a few tenths of an eV in a glass. The core is frozen but for the hole."}, {"for": ["100%: interstitial H, 0.9 Å into the amorphous ZrO₂ from interface 1: O83, 3.6 Å from the defect's centre, with bonds to two Si and one Zr", "100%: interstitial H, 0.9 Å into the amorphous ZrO₂ from interface 1: O91, bonded to the added H, with bonds to three Zr and one H"], "about": "XPS binding energies by ΔSCF in VASP 6.6.1, with plane waves to 420 eV and PAW potentials, in the screened hybrid HSE06, the meta-GGA r²SCAN and the GGA PBEsol, each self-consistent. A binding energy is the total energy with one core electron taken from one atom, less the ground state's, with the atoms held. The valence electrons relax about the hole. The hole is spherical and has no spin, and the other core electrons are frozen, so there are no multiplets, spin–orbit splittings, satellites or widths. The structures were relaxed beforehand in our DFT code's HSE06. The runs have the one k-point (¼, ¼, ¼). The electron leaves the cell, and the hole's periodic images are removed by this study's own solution of Komsa and Pasquarello's model, with the layers' calculated optical permittivities. That leaves a lone hole at its nearest interface, with the thick layer on each side going on for ever, and with any layer of under 8.5 Å between them as it is. No layer has free carriers. The defect has the lowest form that a search found near its site, from starts that were built by rule or proposed by learned potentials. It's named as it was built, and its bonds show what it became. Only a few of the added and near atoms have a hole. Most near ones were picked for a bond to an added atom or for the largest change of their potential in our DFT code, so they aren't typical. Each charge has the spin that a search for lower electronic states found in our DFT code, and keeps it with the hole. Of the charges that stayed at the defect, those given are up to three that HSE06 has lowest as the Fermi level crosses the gap of amorphous ZrO₂, with the one at its top, and the neutral one of a bare O vacancy. None under −4 was tried, and those over +4 only for some impurities and added protons. The defect's own images are removed by that model too, with static permittivities, and its cell is lined up with the clean stack at the far atoms. Each binding energy is calculated as a difference from the same line in a gas, and put on an absolute scale by the measured O 1s at 539.9 eV in H₂O (as given in Huang, J. Chem. Theory Comput., 20, 7990, 2024). A shift uses no measured value. The valence edge of amorphous ZrO₂ is its bulk's, at the layer's middle in the clean stack, in each functional's own bands, and a crystal's includes spin–orbit coupling. Its distance from this cell's last filled level is our DFT code's, with r²SCAN's for PBEsol. A measurement from the Fermi level is higher by that level's height over the edge. Against measurements, this study's HSE06 values (r²SCAN's at metals) were off on average by 0.32 eV (28.4%) in 55 shifts of atoms at interfaces or defects (with the right sign in 50 of the 51 of 0.3 eV or more), 0.33 eV (12.1%) in 16 shifts between layers (with the right sign in 16 of the 16 of 0.3 eV or more) and 0.42 eV (42% of a typical shift of 1 eV) in 38 lines counted from another element's or from a metal's Fermi level. Our marks are 25% with nine right signs in ten for each of the first two groups, and 0.5 eV for the third. By those, the first misses. Without GeO₂'s values, whose miss led us to change Ge's PAW file, the first group was 0.29 eV (26.6%) off, and the first misses. 49 more measured values have no calculated one. A measured peak's assignment to a bonding is itself often inferred, and some were measured on another shell, as Ga's and Ge's 3d. Of the shifts in the first two groups, O's 12 were 0.50 eV (32.1%) off. As a test of the frozen core, HSE06's shifts between gas molecules were set against all-electron ΔSCF in PySCF: O 1s was, on average over 15 shifts, 0.02 eV (1%) off. Each value is one atom's, in one small model, and atoms of one bonding differ by a few tenths of an eV in a glass. The core is frozen but for the hole."}, {"for": ["50%: interstitial H, 1.7 Å into the amorphous SiO₂ from interface 1: O72, bonded to the added H, with bonds to one H, one Hf and one Si"], "about": "XPS binding energies by ΔSCF in VASP 6.6.1, with plane waves to 420 eV and PAW potentials, in the screened hybrid HSE06, the meta-GGA r²SCAN and the GGA PBEsol, each self-consistent. A binding energy is the total energy with one core electron taken from one atom, less the ground state's, with the atoms held. The valence electrons relax about the hole. The hole is spherical and has no spin, and the other core electrons are frozen, so there are no multiplets, spin–orbit splittings, satellites or widths. The structures were relaxed beforehand in our DFT code's HSE06. The runs have the one k-point (¼, ¼, ¼). The electron leaves the cell, and the hole's periodic images are removed by this study's own solution of Komsa and Pasquarello's model, with the layers' calculated optical permittivities. That leaves a lone hole at its nearest interface, with the thick layer on each side going on for ever, and with any layer of under 8.5 Å between them as it is. No layer has free carriers. The defect has the lowest form that a search found near its site, from starts that were built by rule or proposed by learned potentials. It's named as it was built, and its bonds show what it became. Only a few of the added and near atoms have a hole. Most near ones were picked for a bond to an added atom or for the largest change of their potential in our DFT code, so they aren't typical. Each charge has the spin that a search for lower electronic states found in our DFT code, and keeps it with the hole. Of the charges that stayed at the defect, those given are up to three that HSE06 has lowest as the Fermi level crosses the gap of amorphous Hf₀.₅Zr₀.₅O₂, with the one at its top, and the neutral one of a bare O vacancy. None under −4 was tried, and those over +4 only for some impurities and added protons. The defect's own images are removed by that model too, with static permittivities, and its cell is lined up with the clean stack at the far atoms. Each binding energy is calculated as a difference from the same line in a gas, and put on an absolute scale by the measured O 1s at 539.9 eV in H₂O (as given in Huang, J. Chem. Theory Comput., 20, 7990, 2024). A shift uses no measured value. The valence edge of amorphous Hf₀.₅Zr₀.₅O₂ is its bulk's, at the layer's middle in the clean stack, in each functional's own bands, and a crystal's includes spin–orbit coupling. Its distance from this cell's last filled level is our DFT code's, with r²SCAN's for PBEsol. A measurement from the Fermi level is higher by that level's height over the edge. Against measurements, this study's HSE06 values (r²SCAN's at metals) were off on average by 0.32 eV (28.4%) in 55 shifts of atoms at interfaces or defects (with the right sign in 50 of the 51 of 0.3 eV or more), 0.33 eV (12.1%) in 16 shifts between layers (with the right sign in 16 of the 16 of 0.3 eV or more) and 0.42 eV (42% of a typical shift of 1 eV) in 38 lines counted from another element's or from a metal's Fermi level. Our marks are 25% with nine right signs in ten for each of the first two groups, and 0.5 eV for the third. By those, the first misses. Without GeO₂'s values, whose miss led us to change Ge's PAW file, the first group was 0.29 eV (26.6%) off, and the first misses. 49 more measured values have no calculated one. A measured peak's assignment to a bonding is itself often inferred, and some were measured on another shell, as Ga's and Ge's 3d. Of the shifts in the first two groups, O's 12 were 0.50 eV (32.1%) off. As a test of the frozen core, HSE06's shifts between gas molecules were set against all-electron ΔSCF in PySCF: O 1s was, on average over 15 shifts, 0.02 eV (1%) off. Each value is one atom's, in one small model, and atoms of one bonding differ by a few tenths of an eV in a glass. The core is frozen but for the hole."}], "members": [{"member": "0%: interstitial H, 1.7 Å into the amorphous SiO₂ from interface 1: O72, bonded to the added H, with bonds to one H, one Hf and one Si", "HSE06": 3.4, "r²SCAN": 3.34, "PBEsol": 3.13}, {"member": "100%: interstitial H, 0.9 Å into the amorphous ZrO₂ from interface 1: O83, 3.6 Å from the defect's centre, with bonds to two Si and one Zr", "note": "With the defect in charge +1, 7 bonds beyond the defect's own atoms have formed or broken, so the changes include a rearrangement of the stack.", "HSE06": 0.07, "r²SCAN": 0.06, "PBEsol": 0.06}, {"member": "100%: interstitial H, 0.9 Å into the amorphous ZrO₂ from interface 1: O91, bonded to the added H, with bonds to three Zr and one H", "note": "With the defect in charge +1, 7 bonds beyond the defect's own atoms have formed or broken, so the changes include a rearrangement of the stack.", "HSE06": 1.99, "r²SCAN": 1.96, "PBEsol": 1.79}, {"member": "50%: interstitial H, 1.7 Å into the amorphous SiO₂ from interface 1: O72, bonded to the added H, with bonds to one H, one Hf and one Si", "HSE06": 3.4, "r²SCAN": 3.34, "PBEsol": 3.13}], "agreement": {"margin": 0.1, "all methods": {"on_each_member's_sign": {"agree": 3, "disagree": 0, "too_close_to_tell": 1}, "on_each_pair's_order": {"agree": 5, "disagree": 0, "too_close_to_tell": 1}}, "r²SCAN against HSE06": {"on_each_member's_sign": {"agree": 3, "disagree": 0, "too_close_to_tell": 1}, "on_each_pair's_order": {"agree": 5, "disagree": 0, "too_close_to_tell": 1}, "mean_difference": -0.04, "mean_absolute_difference_as_percent_of_the_mean_size": 1.8, "mean_absolute_difference_in_changes_between_members_as_percent_of_their_mean_size": 1.6}, "PBEsol against HSE06": {"on_each_member's_sign": {"agree": 3, "disagree": 0, "too_close_to_tell": 1}, "on_each_pair's_order": {"agree": 5, "disagree": 0, "too_close_to_tell": 1}, "mean_difference": -0.188, "mean_absolute_difference_as_percent_of_the_mean_size": 8.5, "mean_absolute_difference_in_changes_between_members_as_percent_of_their_mean_size": 7.5}}}, {"quantity": "the change that the defect makes in an atom's Si 2p binding energy, in eV, with the defect in charge +1", "methods_and_checks": [{"for": ["0%: interstitial H, 1.7 Å into the amorphous SiO₂ from interface 1: Si126, 2.3 Å from the defect's centre, with bonds to four O"], "about": "XPS binding energies by ΔSCF in VASP 6.6.1, with plane waves to 420 eV and PAW potentials, in the screened hybrid HSE06, the meta-GGA r²SCAN and the GGA PBEsol, each self-consistent. A binding energy is the total energy with one core electron taken from one atom, less the ground state's, with the atoms held. The valence electrons relax about the hole. The hole is spherical and has no spin, and the other core electrons are frozen, so there are no multiplets, spin–orbit splittings, satellites or widths. The structures were relaxed beforehand in our DFT code's HSE06. The runs have the one k-point (¼, ¼, ¼). The electron leaves the cell, and the hole's periodic images are removed by this study's own solution of Komsa and Pasquarello's model, with the layers' calculated optical permittivities. That leaves a lone hole at its nearest interface, with the thick layer on each side going on for ever, and with any layer of under 8.5 Å between them as it is. No layer has free carriers. The defect has the lowest form that a search found near its site, from starts that were built by rule or proposed by learned potentials. It's named as it was built, and its bonds show what it became. Only a few of the added and near atoms have a hole. Most near ones were picked for a bond to an added atom or for the largest change of their potential in our DFT code, so they aren't typical. Each charge has the spin that a search for lower electronic states found in our DFT code, and keeps it with the hole. Of the charges that stayed at the defect, those given are up to three that HSE06 has lowest as the Fermi level crosses the gap of amorphous HfO₂, with the one at its top, and the neutral one of a bare O vacancy. None under −4 was tried, and those over +4 only for some impurities and added protons. The defect's own images are removed by that model too, with static permittivities, and its cell is lined up with the clean stack at the far atoms. Each binding energy is calculated as a difference from the same line in a gas, and put on an absolute scale by the measured Si 2p at 107.3 eV in SiH₄ (as given in Ozaki, arXiv:1607.05544, 2016). A shift uses no measured value. The valence edge of amorphous HfO₂ is its bulk's, at the layer's middle in the clean stack, in each functional's own bands, and a crystal's includes spin–orbit coupling. Its distance from this cell's last filled level is our DFT code's, with r²SCAN's for PBEsol. A measurement from the Fermi level is higher by that level's height over the edge. Against measurements, this study's HSE06 values (r²SCAN's at metals) were off on average by 0.32 eV (28.4%) in 55 shifts of atoms at interfaces or defects (with the right sign in 50 of the 51 of 0.3 eV or more), 0.33 eV (12.1%) in 16 shifts between layers (with the right sign in 16 of the 16 of 0.3 eV or more) and 0.42 eV (42% of a typical shift of 1 eV) in 38 lines counted from another element's or from a metal's Fermi level. Our marks are 25% with nine right signs in ten for each of the first two groups, and 0.5 eV for the third. By those, the first misses. Without GeO₂'s values, whose miss led us to change Ge's PAW file, the first group was 0.29 eV (26.6%) off, and the first misses. 49 more measured values have no calculated one. A measured peak's assignment to a bonding is itself often inferred, and some were measured on another shell, as Ga's and Ge's 3d. Of the shifts in the first two groups, Si's 36 were 0.20 eV (10.8%) off. As a test of the frozen core, HSE06's shifts between gas molecules were set against all-electron ΔSCF in PySCF: Si 2p was, on average over 5 shifts, 0.26 eV (12%) too large. Each value is one atom's, in one small model, and atoms of one bonding differ by a few tenths of an eV in a glass. The core is frozen but for the hole."}, {"for": ["50%: interstitial H, 1.7 Å into the amorphous SiO₂ from interface 1: Si126, 2.3 Å from the defect's centre, with bonds to four O"], "about": "XPS binding energies by ΔSCF in VASP 6.6.1, with plane waves to 420 eV and PAW potentials, in the screened hybrid HSE06, the meta-GGA r²SCAN and the GGA PBEsol, each self-consistent. A binding energy is the total energy with one core electron taken from one atom, less the ground state's, with the atoms held. The valence electrons relax about the hole. The hole is spherical and has no spin, and the other core electrons are frozen, so there are no multiplets, spin–orbit splittings, satellites or widths. The structures were relaxed beforehand in our DFT code's HSE06. The runs have the one k-point (¼, ¼, ¼). The electron leaves the cell, and the hole's periodic images are removed by this study's own solution of Komsa and Pasquarello's model, with the layers' calculated optical permittivities. That leaves a lone hole at its nearest interface, with the thick layer on each side going on for ever, and with any layer of under 8.5 Å between them as it is. No layer has free carriers. The defect has the lowest form that a search found near its site, from starts that were built by rule or proposed by learned potentials. It's named as it was built, and its bonds show what it became. Only a few of the added and near atoms have a hole. Most near ones were picked for a bond to an added atom or for the largest change of their potential in our DFT code, so they aren't typical. Each charge has the spin that a search for lower electronic states found in our DFT code, and keeps it with the hole. Of the charges that stayed at the defect, those given are up to three that HSE06 has lowest as the Fermi level crosses the gap of amorphous Hf₀.₅Zr₀.₅O₂, with the one at its top, and the neutral one of a bare O vacancy. None under −4 was tried, and those over +4 only for some impurities and added protons. The defect's own images are removed by that model too, with static permittivities, and its cell is lined up with the clean stack at the far atoms. Each binding energy is calculated as a difference from the same line in a gas, and put on an absolute scale by the measured Si 2p at 107.3 eV in SiH₄ (as given in Ozaki, arXiv:1607.05544, 2016). A shift uses no measured value. The valence edge of amorphous Hf₀.₅Zr₀.₅O₂ is its bulk's, at the layer's middle in the clean stack, in each functional's own bands, and a crystal's includes spin–orbit coupling. Its distance from this cell's last filled level is our DFT code's, with r²SCAN's for PBEsol. A measurement from the Fermi level is higher by that level's height over the edge. Against measurements, this study's HSE06 values (r²SCAN's at metals) were off on average by 0.32 eV (28.4%) in 55 shifts of atoms at interfaces or defects (with the right sign in 50 of the 51 of 0.3 eV or more), 0.33 eV (12.1%) in 16 shifts between layers (with the right sign in 16 of the 16 of 0.3 eV or more) and 0.42 eV (42% of a typical shift of 1 eV) in 38 lines counted from another element's or from a metal's Fermi level. Our marks are 25% with nine right signs in ten for each of the first two groups, and 0.5 eV for the third. By those, the first misses. Without GeO₂'s values, whose miss led us to change Ge's PAW file, the first group was 0.29 eV (26.6%) off, and the first misses. 49 more measured values have no calculated one. A measured peak's assignment to a bonding is itself often inferred, and some were measured on another shell, as Ga's and Ge's 3d. Of the shifts in the first two groups, Si's 36 were 0.20 eV (10.8%) off. As a test of the frozen core, HSE06's shifts between gas molecules were set against all-electron ΔSCF in PySCF: Si 2p was, on average over 5 shifts, 0.26 eV (12%) too large. Each value is one atom's, in one small model, and atoms of one bonding differ by a few tenths of an eV in a glass. The core is frozen but for the hole."}], "members": [{"member": "0%: interstitial H, 1.7 Å into the amorphous SiO₂ from interface 1: Si126, 2.3 Å from the defect's centre, with bonds to four O", "HSE06": 1.09, "r²SCAN": 1.05, "PBEsol": 0.98}, {"member": "50%: interstitial H, 1.7 Å into the amorphous SiO₂ from interface 1: Si126, 2.3 Å from the defect's centre, with bonds to four O", "HSE06": 1.08, "r²SCAN": 1.03, "PBEsol": 0.96}], "agreement": {"margin": 0.1, "all methods": {"on_each_member's_sign": {"agree": 2, "disagree": 0}, "on_each_pair's_order": {"agree": 0, "disagree": 0, "too_close_to_tell": 1}}, "r²SCAN against HSE06": {"on_each_member's_sign": {"agree": 2, "disagree": 0}, "on_each_pair's_order": {"agree": 0, "disagree": 0, "too_close_to_tell": 1}, "mean_difference": -0.045, "mean_absolute_difference_as_percent_of_the_mean_size": 4.1, "mean_absolute_difference_in_changes_between_members_as_percent_of_their_mean_size": null}, "PBEsol against HSE06": {"on_each_member's_sign": {"agree": 2, "disagree": 0}, "on_each_pair's_order": {"agree": 0, "disagree": 0, "too_close_to_tell": 1}, "mean_difference": -0.115, "mean_absolute_difference_as_percent_of_the_mean_size": 10.6, "mean_absolute_difference_in_changes_between_members_as_percent_of_their_mean_size": null}}}]}